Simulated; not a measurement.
{"material": "amorphous GaYO₃ on SiGe", "family": "amorphous insulators on silicon, germanium and other cubic channels", "design": {"channel": "SiGe", "host": "Ga", "guest": "Y", "share": 0.5, "nitrogen": 0}, "what": "one periodic stack of amorphous GaYO₃ and SiGe(001), with two interfaces", "formula": "Ga25Y25Ge44O91Si44", "method": "A stack is periodic, with two abrupt interfaces on SiGe(001), and has no native oxide, interlayer, hydrogen or fixed charge. The insulator has just enough extra anions to take the electrons of the faces' cut bonds. The channel is an unstrained, ordered cell of eight atoms, and not a random alloy. The insulator was melted and quenched between the faces by the learned potential PET-MAD, with every mass set to 25 u, under restraints that keep the channel whole, its back bonds free of anions, the anions apart and the film unpolarised. Then r²SCAN relaxed it for up to about eight steps at one k-point, with the channel's inner planes held, and lined up the two sides by the potentials at their atoms. The insulator's edges are medians over 6 cells of the glass alone, which PET-MAD quenched and r²SCAN relaxed. They are from PBE0 with 1/ε∞ of exact exchange, in one snapshot of PET-MAD's zero-point and 300 K vibrations. The channel's edges are HSE06's at r²SCAN's lattice, with the valence edge raised as spin–orbit coupling raises r²SCAN's. The code is our DFT code, but for the channel's lattice and spin–orbit shift and the glass's ε∞, which are VASP's.", "check_against_measurements": {"summary": "This method failed its check, against internal photoemission from one group on 12 channels and photoemission from seven groups on silicon. Between channels, a change in the insulator's conduction edge over the channel's valence edge was 0.68 eV off (root mean square), where 0.5 was allowed and predicting no change gives 0.70. A change of insulator was 0.69 eV off for electrons, against 0.64, and 0.87 for holes, against 0.92. Without silica, both were about twice as far off as predicting no change. Against internal photoemission, the conduction edges of insulators other than silica lay 0.5 eV too low on silicon, on average, and 0.5 eV too high on germanium. Barriers for holes were 0.7 eV too high on average, and Al₂O₃'s and HfO₂'s on silicon 0.9 to 2.3 eV too high. Nine of the alloy channels weren't compared, SiGe among them. The channel's gap, which the barrier for electrons subtracts, is unchecked, as are the density, the permittivity and the bonds.", "properties": {}}, "caveats": ["The potential feels no long-range field, and it sets where the ions near the interface end up, and so the interface's dipole. Melting eight pairs again in r²SCAN moved their mean barriers by up to 0.7 eV, and the standard errors leave that out.", "A stack has a gap if r²SCAN gives it over 0.3 eV at its one k-point. The others are averaged in, and the mean is unsound if they are the majority.", "By our own rule, a cell is partly crystallised if its cations' strongest Bragg peak is over half a perfect crystal's. Glassy ones have 0.15 to 0.4 of it, and some lie between.", "The hybrid's gaps of these glasses can miss those of real films by about 2 eV either way. Silica's is 9.9 eV against a measured 8.9 (Afanas'ev and Stesmans, 2000)."], "this_stack": {"electron_barrier_ev": 1.029, "hole_barrier_ev": 3.512, "r2scan_gap_at_one_k_point_ev": 0.74}, "mean_of_all_stacks": {"electron_barrier_ev": 0.997, "hole_barrier_ev": 3.546, "percent_with_a_gap": 90.0}, "partly_crystallised": false, "strongest_bragg_peak_of_the_cations": 0.17, "mean_atom_of_the_channel_faces": {"bonds_to_insulator_anions": 2.062, "bonds_to_insulator_cations": 0.0, "bonds_along_the_face": 0.0, "share_with_under_four_bonds": 0.0}, "largest_force_left_ev_angstrom": 0.134, "quench_ps": 13.8, "structure_from_learned_potential": {"lattice_angstrom": [[11.106, 0.0, 0.0], [0.0, 11.106, 0.0], [0.0, 0.0, 32.786]], "sites_fractional": [["Si", 0.0525, 0.0241, 0.4294], ["Ge", 0.249, 0.244, 0.4149], ["Si", 0.9689, 0.4799, 0.4242], ["Ge", 0.2787, 0.7639, 0.425], ["Si", 0.5037, 0.944, 0.4524], ["Ge", 0.775, 0.2551, 0.4256], ["Si", 0.5484, 0.5032, 0.4283], ["Ge", 0.7474, 0.7369, 0.4188], ["Si", 0.1118, 0.3778, 0.3812], ["Ge", 0.3997, 0.1093, 0.3826], ["Si", 0.1339, 0.8787, 0.3831], ["Ge", 0.3942, 0.6151, 0.3852], ["Si", 0.632, 0.3664, 0.3818], ["Ge", 0.8985, 0.1173, 0.3851], ["Si", 0.611, 0.884, 0.3883], ["Ge", 0.8812, 0.6172, 0.3773], ["Si", 0.0017, 0.2489, 0.3384], ["Ge", 0.2532, 0.0059, 0.3389], ["Si", 0.0085, 0.7526, 0.3402], ["Ge", 0.2481, 0.5029, 0.3413], ["Si", 0.5027, 0.2484, 0.3393], ["Ge", 0.7471, 0.002, 0.3435], ["Si", 0.5059, 0.7518, 0.3413], ["Ge", 0.7451, 0.4979, 0.3375], ["Si", 0.1223, 0.125, 0.2964], ["Ge", 0.3778, 0.375, 0.2964], ["Si", 0.1223, 0.625, 0.2964], ["Ge", 0.3778, 0.875, 0.2964], ["Si", 0.6223, 0.125, 0.2964], ["Ge", 0.8778, 0.375, 0.2964], ["Si", 0.6223, 0.625, 0.2964], ["Ge", 0.8778, 0.875, 0.2964], ["Si", 0.0027, 0.0, 0.2541], ["Ge", 0.2472, 0.25, 0.2541], ["Si", 0.0027, 0.5, 0.2541], ["Ge", 0.2472, 0.75, 0.2541], ["Si", 0.5027, 0.0, 0.2541], ["Ge", 0.7472, 0.25, 0.2541], ["Si", 0.5027, 0.5, 0.2541], ["Ge", 0.7472, 0.75, 0.2541], ["Si", 0.1223, 0.375, 0.2117], ["Ge", 0.3778, 0.125, 0.2117], ["Si", 0.1223, 0.875, 0.2117], ["Ge", 0.3778, 0.625, 0.2117], ["Si", 0.6223, 0.375, 0.2117], ["Ge", 0.8778, 0.125, 0.2117], ["Si", 0.6223, 0.875, 0.2117], ["Ge", 0.8778, 0.625, 0.2117], ["Si", 0.0027, 0.25, 0.1694], ["Ge", 0.2472, 0.0, 0.1694], ["Si", 0.0027, 0.75, 0.1694], ["Ge", 0.2472, 0.5, 0.1694], ["Si", 0.5027, 0.25, 0.1694], ["Ge", 0.7472, 0.0, 0.1694], ["Si", 0.5027, 0.75, 0.1694], ["Ge", 0.7472, 0.5, 0.1694], ["Si", 0.1223, 0.125, 0.127], ["Ge", 0.3778, 0.375, 0.127], ["Si", 0.1223, 0.625, 0.127], ["Ge", 0.3778, 0.875, 0.127], ["Si", 0.6223, 0.125, 0.127], ["Ge", 0.8778, 0.375, 0.127], ["Si", 0.6223, 0.625, 0.127], ["Ge", 0.8778, 0.875, 0.127], ["Si", 0.0003, 0.0052, 0.0866], ["Ge", 0.2518, 0.2471, 0.0824], ["Si", 0.0082, 0.4983, 0.0828], ["Ge", 0.2502, 0.7464, 0.0833], ["Si", 0.5062, 0.9974, 0.0832], ["Ge", 0.7481, 0.2489, 0.0844], ["Si", 0.4991, 0.5048, 0.0868], ["Ge", 0.7515, 0.7468, 0.084], ["Si", 0.1256, 0.3733, 0.0382], ["Ge", 0.397, 0.1312, 0.0395], ["Si", 0.1219, 0.8825, 0.0467], ["Ge", 0.3893, 0.6267, 0.04], ["Si", 0.6163, 0.3788, 0.0472], ["Ge", 0.8858, 0.1313, 0.0418], ["Si", 0.6224, 0.866, 0.0407], ["Ge", 0.8934, 0.632, 0.041], ["Si", 0.034, 0.2228, 0.9958], ["Ge", 0.2465, 0.0107, 0.0051], ["Si", 0.9886, 0.7908, 0.0009], ["Ge", 0.2754, 0.4839, 0.9975], ["Si", 0.4954, 0.2841, 0.9973], ["Ge", 0.7668, 0.9845, 0.0037], ["Si", 0.5393, 0.7175, 0.9951], ["Ge", 0.7437, 0.507, 0.0081], ["O", 0.0961, 0.8658, 0.8016], ["Ga", 0.7523, 0.889, 0.5828], ["O", 0.702, 0.6171, 0.8458], ["O", 0.4875, 0.0833, 0.4673], ["Y", 0.842, 0.942, 0.9057], ["O", 0.6272, 0.3595, 0.8174], ["Y", 0.3829, 0.652, 0.9077], ["Ga", 0.3674, 0.0209, 0.6711], ["Ga", 0.8439, 0.6597, 0.7375], ["O", 0.998, 0.972, 0.4703], ["O", 0.2122, 0.7723, 0.6033], ["O", 0.8072, 0.0203, 0.546], ["O", 0.3929, 0.4292, 0.5476], ["O", 0.7973, 0.7644, 0.4683], ["Ga", 0.016, 0.1569, 0.8988], ["Y", 0.6294, 0.0927, 0.5212], ["Ga", 0.3213, 0.4578, 0.5969], ["O", 0.5055, 0.5049, 0.8879], ["O", 0.7385, 0.0405, 0.9546], ["Ga", 0.5114, 0.5465, 0.6618], ["O", 0.6669, 0.5281, 0.5403], ["O", 0.1598, 0.1215, 0.4427], ["O", 0.7637, 0.513, 0.7423], ["O", 0.3127, 0.1651, 0.701], ["Y", 0.7871, 0.5974, 0.5923], ["O", 0.3522, 0.3379, 0.8243], ["Y", 0.5885, 0.8371, 0.7197], ["Y", 0.5931, 0.4045, 0.7521], ["Ga", 0.0828, 0.8682, 0.6176], ["O", 0.4208, 0.6666, 0.5206], ["O", 0.6455, 0.6188, 0.9818], ["Y", 0.7084, 0.5453, 0.9082], ["Ga", 0.1055, 0.51, 0.7197], ["O", 0.378, 0.588, 0.6285], ["Y", 0.2763, 0.8399, 0.8248], ["Ga", 0.2478, 0.0697, 0.5826], ["O", 0.7751, 0.9024, 0.8492], ["O", 0.0876, 0.216, 0.8544], ["O", 0.2903, 0.8761, 0.6793], ["O", 0.2332, 0.6825, 0.4686], ["O", 0.088, 0.5441, 0.8544], ["O", 0.1565, 0.4201, 0.5991], ["O", 0.0061, 0.6407, 0.7325], ["Ga", 0.283, 0.7217, 0.6513], ["O", 0.6194, 0.2057, 0.6334], ["Y", 0.0939, 0.1939, 0.7078], ["O", 0.79, 0.4344, 0.9634], ["O", 0.0689, 0.023, 0.7355], ["O", 0.8731, 0.3833, 0.4463], ["Y", 0.9377, 0.0987, 0.5942], ["Y", 0.8173, 0.3634, 0.5183], ["Ga", 0.7444, 0.873, 0.7969], ["Ga", 0.0433, 0.3892, 0.6397], ["O", 0.0151, 0.5675, 0.4587], ["O", 0.4352, 0.733, 0.8508], ["Y", 0.2644, 0.7823, 0.5299], ["O", 0.3023, 0.7785, 0.7638], ["O", 0.7646, 0.7734, 0.6254], ["Ga", 0.8528, 0.8532, 0.664], ["O", 0.2042, 0.4918, 0.7644], ["Y", 0.7668, 0.2435, 0.9375], ["O", 0.7723, 0.7795, 0.707], ["Ga", 0.7845, 0.3269, 0.8336], ["O", 0.1517, 0.4642, 0.5194], ["O", 0.3844, 0.3705, 0.9839], ["O", 0.7432, 0.2837, 0.7201], ["O", 0.8869, 0.6447, 0.9006], ["O", 0.1776, 0.3802, 0.6798], ["O", 0.9059, 0.4288, 0.8088], ["Y", 0.354, 0.1827, 0.7806], ["O", 0.7103, 0.9881, 0.7563], ["O", 0.8038, 0.0118, 0.6472], ["O", 0.068, 0.7372, 0.5279], ["O", 0.5855, 0.8957, 0.4905], ["O", 0.2832, 0.0338, 0.8132], ["Ga", 0.1572, 0.8827, 0.9274], ["O", 0.6552, 0.2903, 0.5491], ["O", 0.735, 0.2144, 0.4757], ["O", 0.491, 0.5422, 0.7931], ["O", 0.1374, 0.123, 0.9903], ["Ga", 0.4866, 0.4249, 0.8392], ["O", 0.5167, 0.4499, 0.4742], ["O", 0.0679, 0.7654, 0.9601], ["Y", 0.354, 0.606, 0.7448], ["O", 0.3989, 0.3352, 0.6263], ["Y", 0.0835, 0.0609, 0.802], ["O", 0.773, 0.3708, 0.8864], ["Ga", 0.6979, 0.1507, 0.7581], ["O", 0.2141, 0.64, 0.6946], ["Ga", 0.0339, 0.5836, 0.5137], ["Y", 0.7685, 0.3359, 0.6557], ["Ga", 0.1069, 0.3362, 0.5514], ["Ga", 0.8636, 0.374, 0.7553], ["O", 0.2032, 0.2034, 0.5511], ["Ga", 0.5518, 0.4124, 0.5335], ["Y", 0.0758, 0.6084, 0.9144], ["O", 0.5985, 0.7914, 0.784], ["O", 0.2777, 0.9423, 0.9581], ["Y", 0.3171, 0.1376, 0.4985], ["O", 0.3725, 0.0888, 0.6198], ["O", 0.1215, 0.0356, 0.617], ["O", 0.2971, 0.3116, 0.4621], ["O", 0.6334, 0.6207, 0.4394], ["O", 0.8543, 0.1314, 0.8894], ["O", 0.9822, 0.2446, 0.9496], ["O", 0.8506, 0.7482, 0.7854], ["Ga", 0.3388, 0.3212, 0.6788], ["O", 0.2087, 0.7628, 0.8926], ["O", 0.8767, 0.8734, 0.9835], ["Y", 0.6133, 0.7001, 0.5057], ["O", 0.7546, 0.7589, 0.5479], ["O", 0.0158, 0.8377, 0.6685], ["O", 0.3704, 0.8769, 0.4532], ["O", 0.6104, 0.9777, 0.589], ["O", 0.6515, 0.4938, 0.64], ["O", 0.161, 0.2291, 0.7714], ["O", 0.9041, 0.4772, 0.6362], ["Y", 0.1231, 0.825, 0.732], ["Y", 0.901, 0.6218, 0.8328], ["O", 0.9551, 0.2694, 0.5551], ["O", 0.0442, 0.9882, 0.9074], ["Y", 0.3201, 0.5069, 0.4872], ["O", 0.5415, 0.207, 0.7593], ["O", 0.9523, 0.8955, 0.5845], ["O", 0.4809, 0.7512, 0.9523], ["O", 0.5323, 0.991, 0.6807], ["O", 0.2742, 0.974, 0.538], ["O", 0.8215, 0.22, 0.7906], ["O", 0.5002, 0.6706, 0.6989], ["Y", 0.9135, 0.856, 0.5136], ["Ga", 0.4825, 0.2083, 0.5994], ["Y", 0.1447, 0.3845, 0.8184], ["O", 0.583, 0.2469, 0.9616], ["Ga", 0.5646, 0.6743, 0.8218], ["O", 0.2401, 0.5452, 0.9487], ["O", 0.9933, 0.3746, 0.7223], ["O", 0.4448, 0.4303, 0.7038], ["Ga", 0.6383, 0.0404, 0.6398], ["O", 0.9094, 0.5234, 0.5436], ["O", 0.4561, 0.1681, 0.5466], ["O", 0.9655, 0.2396, 0.6477]]}, "structure_after_r2scan": {"lattice_angstrom": [[11.106, 0.0, 0.0], [0.0, 11.106, 0.0], [0.0, 0.0, 32.786]], "sites_fractional": [["Si", 0.0497, 0.0189, 0.4279], ["Ge", 0.2479, 0.2388, 0.4138], ["Si", 0.9671, 0.4761, 0.4222], ["Ge", 0.2771, 0.7589, 0.4237], ["Si", 0.5005, 0.939, 0.451], ["Ge", 0.773, 0.2517, 0.4231], ["Si", 0.5443, 0.5002, 0.4269], ["Ge", 0.7451, 0.7308, 0.4179], ["Si", 0.112, 0.3727, 0.3811], ["Ge", 0.3995, 0.1072, 0.3819], ["Si", 0.1334, 0.8737, 0.3828], ["Ge", 0.3921, 0.6121, 0.3843], ["Si", 0.6288, 0.362, 0.3811], ["Ge", 0.898, 0.1157, 0.3839], ["Si", 0.6119, 0.879, 0.3887], ["Ge", 0.8803, 0.6156, 0.3763], ["Si", 0.0005, 0.2476, 0.3376], ["Ge", 0.2511, 0.0039, 0.3387], ["Si", 0.007, 0.7515, 0.3394], ["Ge", 0.2462, 0.4996, 0.3407], ["Si", 0.4983, 0.2466, 0.3383], ["Ge", 0.7455, 0.9988, 0.343], ["Si", 0.5053, 0.7505, 0.3409], ["Ge", 0.7429, 0.4952, 0.3371], ["Si", 0.1223, 0.125, 0.2964], ["Ge", 0.3778, 0.375, 0.2964], ["Si", 0.1223, 0.625, 0.2964], ["Ge", 0.3778, 0.875, 0.2964], ["Si", 0.6223, 0.125, 0.2964], ["Ge", 0.8778, 0.375, 0.2964], ["Si", 0.6223, 0.625, 0.2964], ["Ge", 0.8778, 0.875, 0.2964], ["Si", 0.0027, 0.0, 0.2541], ["Ge", 0.2472, 0.25, 0.2541], ["Si", 0.0027, 0.5, 0.2541], ["Ge", 0.2472, 0.75, 0.2541], ["Si", 0.5027, 0.0, 0.2541], ["Ge", 0.7472, 0.25, 0.2541], ["Si", 0.5027, 0.5, 0.2541], ["Ge", 0.7472, 0.75, 0.2541], ["Si", 0.1223, 0.375, 0.2117], ["Ge", 0.3778, 0.125, 0.2117], ["Si", 0.1223, 0.875, 0.2117], ["Ge", 0.3778, 0.625, 0.2117], ["Si", 0.6223, 0.375, 0.2117], ["Ge", 0.8778, 0.125, 0.2117], ["Si", 0.6223, 0.875, 0.2117], ["Ge", 0.8778, 0.625, 0.2117], ["Si", 0.0027, 0.25, 0.1694], ["Ge", 0.2472, 0.0, 0.1694], ["Si", 0.0027, 0.75, 0.1694], ["Ge", 0.2472, 0.5, 0.1694], ["Si", 0.5027, 0.25, 0.1694], ["Ge", 0.7472, 0.0, 0.1694], ["Si", 0.5027, 0.75, 0.1694], ["Ge", 0.7472, 0.5, 0.1694], ["Si", 0.1223, 0.125, 0.127], ["Ge", 0.3778, 0.375, 0.127], ["Si", 0.1223, 0.625, 0.127], ["Ge", 0.3778, 0.875, 0.127], ["Si", 0.6223, 0.125, 0.127], ["Ge", 0.8778, 0.375, 0.127], ["Si", 0.6223, 0.625, 0.127], ["Ge", 0.8778, 0.875, 0.127], ["Si", 0.999, 0.0058, 0.0863], ["Ge", 0.2503, 0.2467, 0.0823], ["Si", 0.0063, 0.4987, 0.0828], ["Ge", 0.2481, 0.748, 0.0834], ["Si", 0.5031, 0.9989, 0.0828], ["Ge", 0.7467, 0.2501, 0.0845], ["Si", 0.497, 0.5053, 0.0866], ["Ge", 0.7498, 0.7477, 0.0841], ["Si", 0.1217, 0.3709, 0.0379], ["Ge", 0.3908, 0.1293, 0.0381], ["Si", 0.1177, 0.8812, 0.0457], ["Ge", 0.3834, 0.6261, 0.0393], ["Si", 0.6118, 0.3768, 0.047], ["Ge", 0.8818, 0.1309, 0.0407], ["Si", 0.6181, 0.8647, 0.0403], ["Ge", 0.888, 0.6295, 0.0404], ["Si", 0.0307, 0.2205, 0.9949], ["Ge", 0.2393, 0.0087, 0.0033], ["Si", 0.9807, 0.7892, 0.0009], ["Ge", 0.2703, 0.4806, 0.9976], ["Si", 0.4893, 0.284, 0.9971], ["Ge", 0.7615, 0.9829, 0.0038], ["Si", 0.5334, 0.7164, 0.9948], ["Ge", 0.7374, 0.5051, 0.0081], ["O", 0.075, 0.8572, 0.8017], ["Ga", 0.7444, 0.8816, 0.5821], ["O", 0.6841, 0.613, 0.8467], ["O", 0.484, 0.0779, 0.467], ["Y", 0.8307, 0.9395, 0.9059], ["O", 0.6069, 0.3511, 0.8179], ["Y", 0.3688, 0.6502, 0.9093], ["Ga", 0.3521, 0.014, 0.6704], ["Ga", 0.8234, 0.6498, 0.7366], ["O", 0.9928, 0.968, 0.4688], ["O", 0.1979, 0.7667, 0.6034], ["O", 0.7976, 0.0156, 0.545], ["O", 0.388, 0.4242, 0.5479], ["O", 0.7952, 0.7571, 0.4675], ["Ga", 0.0056, 0.1524, 0.8993], ["Y", 0.6245, 0.0907, 0.5195], ["Ga", 0.3113, 0.4504, 0.5966], ["O", 0.4878, 0.5023, 0.888], ["O", 0.7288, 0.0374, 0.9545], ["Ga", 0.4967, 0.5399, 0.6628], ["O", 0.6591, 0.5242, 0.5397], ["O", 0.1583, 0.1153, 0.4409], ["O", 0.7433, 0.5022, 0.7403], ["O", 0.2929, 0.158, 0.699], ["Y", 0.7774, 0.5903, 0.5912], ["O", 0.3341, 0.3339, 0.8243], ["Y", 0.5704, 0.8315, 0.7204], ["Y", 0.5733, 0.3958, 0.7528], ["Ga", 0.0692, 0.8636, 0.6178], ["O", 0.4141, 0.663, 0.5202], ["O", 0.6388, 0.6164, 0.9813], ["Y", 0.6928, 0.5405, 0.9097], ["Ga", 0.0867, 0.5022, 0.7196], ["O", 0.3639, 0.5808, 0.6288], ["Y", 0.2552, 0.8308, 0.8256], ["Ga", 0.2351, 0.0641, 0.581], ["O", 0.7689, 0.8946, 0.8486], ["O", 0.0731, 0.2092, 0.8536], ["O", 0.277, 0.869, 0.6789], ["O", 0.2306, 0.678, 0.4675], ["O", 0.0703, 0.538, 0.8542], ["O", 0.1459, 0.4129, 0.5985], ["O", 0.9854, 0.6322, 0.7299], ["Ga", 0.267, 0.7145, 0.6516], ["O", 0.6092, 0.1986, 0.6314], ["Y", 0.0769, 0.1866, 0.7086], ["O", 0.7806, 0.4314, 0.963], ["O", 0.0519, 0.0156, 0.7361], ["O", 0.8683, 0.3805, 0.4433], ["Y", 0.9244, 0.0939, 0.5934], ["Y", 0.814, 0.3584, 0.5157], ["Ga", 0.729, 0.8649, 0.7971], ["Ga", 0.0297, 0.3805, 0.6382], ["O", 0.0104, 0.5619, 0.4578], ["O", 0.4151, 0.726, 0.8504], ["Y", 0.257, 0.7774, 0.5295], ["O", 0.2812, 0.7707, 0.7642], ["O", 0.7572, 0.7639, 0.6244], ["Ga", 0.8373, 0.8459, 0.6643], ["O", 0.1851, 0.4853, 0.7642], ["Y", 0.7581, 0.2401, 0.9386], ["O", 0.7524, 0.7719, 0.7064], ["Ga", 0.7652, 0.3209, 0.8345], ["O", 0.1459, 0.4599, 0.5188], ["O", 0.3805, 0.3715, 0.9818], ["O", 0.7243, 0.2733, 0.7201], ["O", 0.8717, 0.6379, 0.9008], ["O", 0.1595, 0.3743, 0.6795], ["O", 0.8841, 0.4247, 0.8088], ["Y", 0.3365, 0.1758, 0.7827], ["O", 0.6934, 0.9811, 0.7567], ["O", 0.7902, 0.0039, 0.6472], ["O", 0.0614, 0.7332, 0.5262], ["O", 0.5827, 0.8895, 0.4888], ["O", 0.2638, 0.0237, 0.8125], ["Ga", 0.1445, 0.877, 0.9275], ["O", 0.6543, 0.2865, 0.546], ["O", 0.7328, 0.2088, 0.4731], ["O", 0.4739, 0.5361, 0.793], ["O", 0.1341, 0.1224, 0.9861], ["Ga", 0.4687, 0.4204, 0.84], ["O", 0.5107, 0.4488, 0.4729], ["O", 0.0564, 0.76, 0.9593], ["Y", 0.3356, 0.5994, 0.7451], ["O", 0.3825, 0.3252, 0.6263], ["Y", 0.0664, 0.0534, 0.8028], ["O", 0.7543, 0.3661, 0.8868], ["Ga", 0.6793, 0.1435, 0.7583], ["O", 0.197, 0.6336, 0.6946], ["Ga", 0.0269, 0.5791, 0.5128], ["Y", 0.7535, 0.3314, 0.6566], ["Ga", 0.1003, 0.3305, 0.5502], ["Ga", 0.8442, 0.3656, 0.7558], ["O", 0.2009, 0.201, 0.55], ["Ga", 0.5466, 0.4069, 0.5333], ["Y", 0.0611, 0.6009, 0.9148], ["O", 0.5816, 0.7855, 0.7847], ["O", 0.2684, 0.937, 0.9563], ["Y", 0.3124, 0.1332, 0.4971], ["O", 0.3607, 0.0781, 0.6184], ["O", 0.1084, 0.0309, 0.615], ["O", 0.293, 0.3072, 0.4614], ["O", 0.6312, 0.616, 0.438], ["O", 0.8435, 0.1287, 0.889], ["O", 0.9758, 0.2441, 0.9488], ["O", 0.8321, 0.7381, 0.7843], ["Ga", 0.3206, 0.315, 0.6787], ["O", 0.1928, 0.7558, 0.892], ["O", 0.8706, 0.8721, 0.9826], ["Y", 0.6077, 0.6953, 0.5047], ["O", 0.7479, 0.7528, 0.5467], ["O", 0.001, 0.8338, 0.6685], ["O", 0.3665, 0.8742, 0.4508], ["O", 0.6011, 0.9673, 0.5889], ["O", 0.6357, 0.4861, 0.6404], ["O", 0.1455, 0.2217, 0.7715], ["O", 0.8902, 0.4675, 0.6342], ["Y", 0.1032, 0.8173, 0.7329], ["Y", 0.8828, 0.6172, 0.8338], ["O", 0.9498, 0.2609, 0.5526], ["O", 0.0332, 0.9825, 0.9057], ["Y", 0.3154, 0.5029, 0.4871], ["O", 0.5219, 0.1985, 0.759], ["O", 0.9406, 0.8901, 0.5837], ["O", 0.4776, 0.7485, 0.9511], ["O", 0.5174, 0.9842, 0.6801], ["O", 0.2639, 0.9696, 0.5364], ["O", 0.8013, 0.2147, 0.791], ["O", 0.4841, 0.6636, 0.6998], ["Y", 0.9065, 0.8528, 0.5123], ["Ga", 0.4683, 0.1998, 0.5995], ["Y", 0.1279, 0.3782, 0.8189], ["O", 0.5739, 0.2452, 0.9605], ["Ga", 0.5462, 0.668, 0.8226], ["O", 0.2284, 0.541, 0.9486], ["O", 0.9747, 0.3653, 0.723], ["O", 0.4261, 0.4232, 0.704], ["Ga", 0.6254, 0.0328, 0.6394], ["O", 0.9023, 0.5181, 0.5424], ["O", 0.4521, 0.1652, 0.5459], ["O", 0.951, 0.2322, 0.6467]]}, "definitions": "The barrier for holes is the channel's valence edge less the insulator's, and that for electrons is the insulator's conduction edge less the channel's. By our own rule, the glass's valence edge passes over one filled level for every 20 anions, which in oxides usually puts it 0.2 to 0.7 eV under the highest, and with nitrogen can put it further. Its conduction edge passes over up to as many empty levels that are spread over fewer than ten atoms.", "run_times": ["r²SCAN and HSE06 on the channel's crystal in our DFT code (8 atoms): 40 s on 16 vCPUs (AMD EPYC).", "melt, quench and vibrations of the glass with PET-MAD, 6 runs (110 atoms): 2,255 to 2,352 s each on 4 vCPUs (AMD EPYC).", "r²SCAN relaxation of the glass in our DFT code, 6 runs (110 atoms): 158 to 882 s each on 16 vCPUs (AMD EPYC, Intel Xeon).", "levels of the glass in our DFT code, once with HSE06 and twice with dielectric-dependent PBE0, 6 runs (110 atoms): 280 to 1,529 s each on 16 vCPUs (AMD EPYC, Intel Xeon).", "melt and quench of the insulator on the channel with PET-MAD, 10 runs (229 atoms): 613 to 1,664 s each on 16 vCPUs (AMD EPYC, Intel Xeon).", "r²SCAN relaxation of the stack in our DFT code, 10 runs (229 atoms): 154 to 571 s each on 16 vCPUs (AMD EPYC, Intel Xeon)."]}